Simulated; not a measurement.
{"formula": "SrAcTcN4", "space_group": "P2_1/m", "property": "relaxed structure and formation energy", "method": {"name": "r²SCAN", "program": "dft", "known_error": "On compounds other than oxides and halides in our tests, it missed measured formation enthalpies by 0.06 eV per atom and volumes by 1.6% on average."}, "notes": ["A learned potential took the relaxation's first steps, and DFT finished it. No distortion of lower symmetry was looked for, except any that an order of spins or orbitals brings, so the crystal may be unstable against one.", "The values with spin–orbit coupling rest on a further run, with no atom moved. All the others leave it out.", "The hull is built from a list of measured and predicted phases of these elements, in the same method. Most of those were relaxed by a learned potential and then loosely by DFT, which in a few left the potential's cell as it was.", "In our tests the cohesive energies of 22 transition metals missed by 0.4 eV per atom on average, and a compound carries its elements' errors in proportion.", "The density takes Tc's mass number as 98.", "A label such as N1 counts that element's sites, in the structure's order.", "The formation energy is relative to fcc Sr (ferromagnetic in r²SCAN, unlike the real metal; the moments lower that metal by about 8 meV per Sr atom), fcc Ac, hcp Tc and N₂ molecules.", "Our list of phases has no other structure of this formula, so none was compared.", "Technetium and actinium have no stable isotopes, so this crystal is radioactive.", "The gap in r²SCAN is typically 20 to 30% too narrow, by our tests."], "structure": {"cell": {"a": 6.101, "b": 5.793, "c": 7.428, "beta": 105.4}, "sites": [["Sr", "2e", 0.2298, 0.25, 0.4473], ["Ac", "2e", 0.2784, 0.25, 0.9611], ["Tc", "2e", 0.7309, 0.25, 0.7882], ["N", "2e", 0.8831, 0.25, 0.0321], ["N", "2e", 0.9399, 0.25, 0.6566], ["N", "4f", 0.4537, 0.5029, 0.254]], "relaxed_in": "r²SCAN", "before_relaxation": {"source": "a calculated one from the Alexandria database", "space_group": "P2_1/m", "cell": {"a": 6.155, "b": 5.847, "c": 7.432, "beta": 105.18}, "sites": [["Sr", "2e", 0.2311, 0.25, 0.4446], ["Ac", "2e", 0.2789, 0.25, 0.9588], ["Tc", "2e", 0.7347, 0.25, 0.7915], ["N", "2e", 0.8906, 0.25, 0.0364], ["N", "2e", 0.9423, 0.25, 0.6559], ["N", "4f", 0.4516, 0.502, 0.2491]]}}, "values": {"formation_energy_eV_per_atom": -0.924, "energy_above_hull_meV_per_atom": 0, "cohesive_energy_eV_per_atom": 5.31, "band_gap_eV": 2.29, "gap_is_direct": false, "least_direct_gap_eV": 2.42, "density_g_per_cm3": 6.15, "volume_Å3_per_atom": 18.08, "magnetic_order": "none", "formation_energy_with_spin_orbit_eV_per_atom": -0.922, "band_gap_with_spin_orbit_eV": 2.28, "least_direct_gap_with_spin_orbit_eV": 2.42, "dimensions_of_bonding": 3, "is_polar": false, "nearest_neighbours_Å": {"Tc–N": 1.8, "Ac–N": 2.6, "Sr–N": 2.65}, "neighbours": {"Sr": "8 N at 2.65 to 3.24 Å", "Ac": "8 N (4 at 2.60 to 2.63 and 4 at 2.94 to 3.06 Å), 4 Tc (1 at 3.24, 1 at 3.34 and 2 at 3.45 Å), 2 Sr at 3.70 and 3.75 Å and 2 Ac at 3.90 Å [1 more N at 3.59 Å]", "Tc": "4 N at 1.80 Å, 4 Ac (1 at 3.24, 1 at 3.34 and 2 at 3.45 Å) and 3 Sr (1 at 3.41 and 2 at 3.42 Å) [TcN₄ tetrahedron, angles 106 to 114°]", "N1": "1 Tc at 1.80 Å, 3 Ac (1 at 2.60 and 2 at 3.06 Å) and 1 Sr at 3.24 Å", "N2": "1 Tc at 1.80 Å, 1 Ac at 2.63 Å and 3 Sr (1 at 2.65 and 2 at 3.10 Å)", "N3": "1 Tc at 1.80 Å, 2 Ac at 2.61 and 2.94 Å and 2 Sr at 2.67 and 2.90 Å"}, "lowest_mixture_of_other_formulas": [{"formula": "Ac3TcN5", "space_group": "I4/mcm", "share_of_atoms": 0.429, "formation_energy_eV_per_atom": -1.139, "structure_is_from": "OQMD"}, {"formula": "Sr5Tc2N7", "space_group": "P-1", "share_of_atoms": 0.333, "formation_energy_eV_per_atom": -0.889, "structure_is_by_analogy": true}, {"formula": "SrTc2N4", "space_group": "Cmm2", "share_of_atoms": 0.167, "formation_energy_eV_per_atom": -0.584, "structure_is_from": "our own calculations"}, {"formula": "N2", "space_group": "Pa-3", "share_of_atoms": 0.071, "formation_energy_eV_per_atom": -0.016, "structure_is_from": "the Materials Project"}], "energy_above_that_mixture_meV_per_atom": -41}, "notes_on_the_results": {"notes": ["Through its 8 N, Sr shares faces with 2 Ac, edges with 4 Sr, 2 Ac and 3 Tc, and corners with 2 Sr, 4 Ac and 2 Tc. Through its 8 N, Ac shares faces with 2 Sr, edges with 2 Sr, 4 Ac and 4 Tc, and corners with 4 Sr and 2 Ac. Through its 4 N, Tc shares edges with 3 Sr and 4 Ac, and corners with 2 Sr.", "No moments survive from a start with parallel spins.", "The band gap is indirect, from a point near k = (0.5, 0.22, 0.01) to Γ. The least direct gap lies at Γ. Here k is in the reciprocal axes of the conventional cell."]}, "run_times": {"relaxation_and_ground_state": ["The learned potential PET-MAD, first guess at the structure, which DFT may not use (14 atoms): 13 s on 4 vCPUs (AMD EPYC).", "r²SCAN single point, 3 runs (14 atoms): from 12 s (24 k-points) to 29 s (160 k-points) on 4 vCPUs (AMD EPYC), summing to 65 s.", "r²SCAN relaxation (14 atoms, 36 k-points, 13 steps): 2.6 min on 4 vCPUs (AMD EPYC).", "r²SCAN single point with band energies (14 atoms, 36 k-points, bands at 100 k-points): 14 s on 16 vCPUs (AMD EPYC).", "r²SCAN single point with band energies, 2 runs (14 atoms, 36 k-points): 18 s (bands at 15 k-points) and 20 s (bands at 20 k-points) on 4 vCPUs (AMD EPYC).", "r²SCAN+SOC single point with band energies (14 atoms, 24 k-points, bands at 15 k-points): 36 s on 16 vCPUs (AMD EPYC).", "Together these used 31 vCPU-minutes."]}}